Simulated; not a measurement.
{"title": "As(CH₃)₃(g) → As(CH₃)₂* + CH₃*, at two bonded surface atoms (bare Al and bare As) on AlAs(110)", "sort": "dissociative adsorption", "process": "epitaxy on AlAs from the vapour, or its doping, pretreatment or contamination", "equation": "As(CH₃)₃(g) → As(CH₃)₂* + CH₃*", "surface": "AlAs(110): unreconstructed, and the face of cleavage rather than the usual one of growth. It is clean. The site is two bonded surface atoms (Al and As), which are bare. In the equation, * marks a group on the surface.", "molecules": ["trimethylarsine"], "series": [{"series": "dissociative adsorption, as the reaction changes (crystal: AlAs; face: (110); cover of the other sites: none; at two bonded surface atoms (bare Al and bare As))", "what_changes": "the reaction", "here": "As(CH₃)₃(g) → As(CH₃)₂* + CH₃*"}, {"series": "dissociative adsorption, as the crystal changes (reaction: As(CH₃)₃(g) → As(CH₃)₂* + CH₃*; face: (110); cover of the other sites: none; site: two bonded surface atoms)", "what_changes": "the crystal", "here": "AlAs, at two bonded surface atoms (bare Al and bare As)"}], "method": {"slab": "The slab has 5 atomic layers, and was built at the bulk's r²SCAN+rVV10 lattice constants. Its lowest layer is held, as is the underside's ending of H. The top's reconstruction and cover were chosen, and weren't tested against others. For this record DFT relaxed all but the 24 held atoms of the slab's 72 (Al₃₀As₃₀H₁₂), in a periodic cell of 12.02 by 11.33 Å at 90° (1.36 nm²) that is 27.5 Å high. Any DFT that went into making the slab beforehand, as for its lattice constants, was done in our DFT code, another plane-wave PAW code.", "dft": "Plane-wave PAW DFT in VASP 6.6.1, with a cutoff of 500 eV, a 2×2 mesh of k-points shifted from Γ by 0.5 and 0.5 of a step, Gaussian smearing of 0.02 eV and a dipole correction. Each gas is one molecule in a box, at the same cutoff. The PAW datasets are VASP's Al, As_d, C_GW_new and H_GW, whose projectors are applied in real space on slabs. Structures were converged on r²SCAN+rVV10's own forces, to 0.03 eV/Å unless a doubt says otherwise, by our optimiser, in which a learned potential only chooses the next point. Each energy is then a single point from a fresh start, with its total moment held at a whole number. Where a closed shell on a slab had orbitals that polarise easily, or a narrow gap, a start with opposed moments was tried too, and a triplet if that won, if the gap was narrow or, in r²SCAN+rVV10, if one atom had filled and empty levels close together. A molecule with a small gap was tried at other total moments. Other methods began from r²SCAN+rVV10's moments, and on a slab kept an open shell's total. The lowest state is given, and that search can miss a lower one. The values in HSE06-D3(BJ), rev-vdW-DF2 and RPBE are such single points on r²SCAN+rVV10's structures, and not those methods' own minima or saddles. RPBE has no dispersion term, so can put a state that dispersion binds, as it does a large adsorbed molecule, far too high. Short launches in RPBE start each run, seed its spins, and print the charges of r²SCAN+rVV10's orbitals, which they then hold still. Their energies and forces, of which VASP can warn, aren't used.", "search": "Paths were searched with the potential PET-MAD (PET-MAD-S 1.6, learned from r²SCAN without spin), with D3(BJ) added. From 2 choices of reacting atoms it relaxed 100 poses with the bonds half made, tried to climb from 16 of them to saddles, and drove the bonds from 10 other starts, and found 22 paths, repeats included. The choices were of these sorts: As(CH₃)₂ goes to the Al atom and CH₃ to the As atom; As(CH₃)₂ goes to the As atom and CH₃ to the Al atom. 3 of the lowest paths were then tried in DFT. The record gives one that runs downhill from the gas if there is one, and otherwise the lowest, preferring those without side reactions. Each saddle has a negative curvature in DFT, and was followed down on both sides. A lower path, or another reaction altogether, may exist. Any barrier between the gas and the path's start wasn't searched for in DFT.", "zero_point_terms": "They are harmonic, from the vibrations of 19 atoms at and around the reacting bonds, with all the others held. Each is for r²SCAN+rVV10's own states, and needn't suit a method whose value is between others. DFT's are from central differences of 0.03 Å, which soften the turning of an X–H, so that a free H₂'s or HF's reads up to about 200i cm⁻¹. "}, "known_errors": ["This sort of step missed our check against measurements. Against 3 measured activation energies of hydrides' and HCl's sticking on Si(001) and Ge(001), with zero-point terms added and the lowest of our mechanisms for each, r²SCAN+rVV10 was off by 0.33 eV on average (98% of their mean size), and too low in each. On the same structures the error was 0.26 eV (77%) in HSE06-D3(BJ), 0.21 eV (62%) in rev-vdW-DF2, 0.19 eV (57%) in RPBE. An apparent activation energy of sticking is only a rough measure of the saddle's energy from the gas. These checks, and any counts of repeated searches, are from calculations in our DFT code, another code. On our DFT code's structures for 81 cases, VASP's barriers and energies differed from that code's by a mean 0.016 eV in r²SCAN+rVV10 (1.4% of their mean size), by 0.009 eV or less in HSE06-D3(BJ) and RPBE (under 1%), and by 0.031 eV in rev-vdW-DF2 (3%). In the 38 quickest of 64 cases that were repeated whole, r²SCAN+rVV10's values differed by a median 0.013 eV (1%). But three of those searches ended with another path or site, and had values up to fourfold, or 1.5 eV, apart.", "In 94 random steps of this kind, a second search with two to four times the tries found a path more than 0.1 eV lower, or one with no barrier, in 6, where barriers averaged 1.0 eV. Six slower ones hadn't ended, and neither search can find a mechanism that wasn't among its routes.", "In our DFT code, a finer k-mesh moved barriers and reaction energies by under 0.01 eV on average (under 1%), and by 0.17 eV at most.", "Energies are electronic ones, extrapolated to no smearing, with no zero-point, thermal or entropy terms and no spin–orbit coupling. They hold for this slab and coverage, and the slab's size wasn't varied for this case."], "reacting_bonds": {"site_and_mechanism": "As(CH₃)₂ goes to the As atom and CH₃ to the Al atom", "bonds_to_form": ["As73–As4", "C74–Al8"], "bonds_to_break": ["As73–C74"]}, "outcome": "One saddle was found on the path.", "values": [{"quantity": "barrier", "definition": "The energy of the saddle less that of the path's start.", "eV": {"r²SCAN+rVV10": 2.02, "HSE06-D3(BJ)": 2.22, "rev-vdW-DF2": 1.85, "RPBE": 1.99}, "agreement": "The slab's 3 methods with dispersion span 0.37 eV, or 18% of r²SCAN+rVV10's value.", "zero_point_term_to_add_eV": {"r²SCAN+rVV10": -0.11}}, {"quantity": "saddle's energy from the gas", "definition": "The energy of the saddle less that of the reactants apart. It's negative where the saddle lies below the gas's level.", "eV": {"r²SCAN+rVV10": 0.64, "HSE06-D3(BJ)": 0.62, "rev-vdW-DF2": 0.66, "RPBE": 1.57}, "agreement": "The slab's 3 methods with dispersion agree on the sign, and span 0.04 eV, or 6% of r²SCAN+rVV10's value. RPBE, without dispersion, has the same sign as r²SCAN+rVV10.", "zero_point_term_to_add_eV": {"r²SCAN+rVV10": -0.04}}, {"quantity": "reverse barrier", "definition": "The energy of the saddle less that of the path's end.", "eV": {"r²SCAN+rVV10": 1.81, "HSE06-D3(BJ)": 2.03, "rev-vdW-DF2": 1.7, "RPBE": 1.62}, "agreement": "The slab's 3 methods with dispersion span 0.33 eV, or 18% of r²SCAN+rVV10's value.", "zero_point_term_to_add_eV": {"r²SCAN+rVV10": -0.03}}, {"quantity": "adsorption energy", "definition": "The energy of the path's start less that of the reactants apart. It's negative where the gas binds, before it reacts. Only places near the reacting sites were searched.", "eV": {"r²SCAN+rVV10": -1.38, "HSE06-D3(BJ)": -1.6, "rev-vdW-DF2": -1.18, "RPBE": -0.42}, "agreement": "The slab's 3 methods with dispersion agree on the sign, and span 0.42 eV, or 30% of r²SCAN+rVV10's value. RPBE, without dispersion, has the same sign as r²SCAN+rVV10.", "zero_point_term_to_add_eV": {"r²SCAN+rVV10": 0.06}}, {"quantity": "reaction energy", "definition": "The energy of the path's end less that of the reactants apart. It's negative where the step releases energy. The product is the minimum in which this path ends, and may not be the lowest.", "eV": {"r²SCAN+rVV10": -1.17, "HSE06-D3(BJ)": -1.41, "rev-vdW-DF2": -1.04, "RPBE": -0.05}, "agreement": "The slab's 3 methods with dispersion agree on the sign, and span 0.37 eV, or 32% of r²SCAN+rVV10's value. RPBE, without dispersion, has the same sign as r²SCAN+rVV10.", "zero_point_term_to_add_eV": {"r²SCAN+rVV10": -0.02}}, {"quantity": "reaction energy to the lowest product found", "definition": "The same equation's energy, to the lowest product of a separate search over sites and conformers, which a learned potential proposed and DFT relaxed. No path to that product was calculated. This case's series take this value. Its route or site, before it relaxed: As(CH₃)₂ goes to the As atom and CH₃ to the Al atom. In it As4 is bonded to Al7, As73, Al16 and Al8; Al8 is bonded to C74, As5, As20 and As4; As73 is bonded to C82, C78, As4 and Al1; C74 is bonded to H75, H77, H76 and Al8.", "eV": {"r²SCAN+rVV10": -1.43, "HSE06-D3(BJ)": -1.68, "rev-vdW-DF2": -1.29, "RPBE": -0.35}, "agreement": "The slab's 3 methods with dispersion agree on the sign, and span 0.39 eV, or 27% of r²SCAN+rVV10's value. RPBE, without dispersion, has the same sign as r²SCAN+rVV10."}], "rate_constants": {"about": "log₁₀ of rates in s⁻¹ over one saddle at one site, by harmonic transition-state theory. Each takes its method's energies, and r²SCAN+rVV10's quantum vibrations of the atoms that the zero-point terms cover, with those under 50 cm⁻¹ raised to that. The spread is that of the methods with dispersion. It isn't the whole error, since tunnelling, other paths, anharmonic motion and the other atoms' entropy are left out. None is given where a barrier is too low for the theory, or from a molecule that the method binds by under 3kT. They haven't been checked against measurements, and aren't rates of growth or etching.", "tables": [{"of": "From the gas over the saddle. It's for a free site and an ideal gas at 1 Torr, and holds while adsorbed molecules mostly desorb again. None is given where they would mostly fill the site.", "rates": [{"celsius": 400, "log10_per_second": {"r²SCAN+rVV10": -3.9, "HSE06-D3(BJ)": -3.7, "rev-vdW-DF2": -4.1, "RPBE": -10.9}, "spread_in_decades": 0.4}, {"celsius": 550, "log10_per_second": {"r²SCAN+rVV10": -2.9, "HSE06-D3(BJ)": -2.8, "rev-vdW-DF2": -3.0, "RPBE": -8.6}, "spread_in_decades": 0.2}, {"celsius": 700, "log10_per_second": {"r²SCAN+rVV10": -2.2, "HSE06-D3(BJ)": -2.1, "rev-vdW-DF2": -2.3, "RPBE": -7.0}, "spread_in_decades": 0.2}]}, {"of": "From the path's start over the saddle. The molecule can desorb instead, so this doesn't rank gases by how readily they react.", "rates": [{"celsius": 400, "log10_per_second": {"r²SCAN+rVV10": -1.4, "HSE06-D3(BJ)": -2.9, "rev-vdW-DF2": -0.1, "RPBE": -1.2}, "spread_in_decades": 2.8}, {"celsius": 550, "log10_per_second": {"r²SCAN+rVV10": 1.3, "HSE06-D3(BJ)": 0.0, "rev-vdW-DF2": 2.3, "RPBE": 1.4}, "spread_in_decades": 2.3}, {"celsius": 700, "log10_per_second": {"r²SCAN+rVV10": 3.1, "HSE06-D3(BJ)": 2.1, "rev-vdW-DF2": 4.0, "RPBE": 3.3}, "spread_in_decades": 1.9}]}, {"of": "Backwards from the path's end over the saddle.", "rates": [{"celsius": 400, "log10_per_second": {"r²SCAN+rVV10": -1.1, "HSE06-D3(BJ)": -2.8, "rev-vdW-DF2": -0.3, "RPBE": 0.3}, "spread_in_decades": 2.5}, {"celsius": 550, "log10_per_second": {"r²SCAN+rVV10": 1.4, "HSE06-D3(BJ)": 0.0, "rev-vdW-DF2": 2.0, "RPBE": 2.5}, "spread_in_decades": 2.0}, {"celsius": 700, "log10_per_second": {"r²SCAN+rVV10": 3.1, "HSE06-D3(BJ)": 1.9, "rev-vdW-DF2": 3.6, "RPBE": 4.0}, "spread_in_decades": 1.7}]}]}, "notes": ["HSE06-D3(BJ)'s exact exchange is on VASP's coarser grid (PRECFOCK = Fast). "], "states": {"about": "All of these are r²SCAN+rVV10's, unless a key names another method. An atom's number is its place in the cell, and a bonded neighbour is any atom within about 1.3 times the sum of the covalent radii, which at a saddle can be a mere contact. Energies count from the surface before the step, with any arriving gas far away. An imaginary wavenumber is from DFT's curvature along a direction that the optimiser's model gave, so its size is roughly a lower limit. A slab's gap and edges are those of the whole thin slab at its k-points, surface states and underside included, so they aren't the material's own. Those points omit Γ, so they can overstate even the slab's gap, and serve only to compare states. Where a molecule has no bound empty level, its LUMO is a state of its box. The dipole is the whole cell's, and is positive where its positive end is on top. Bader's charges are from VASP's smooth valence density, in basins that critic2 found, and in tests lay up to 0.23 e from those of our DFT code (about 6% of Si's, and 10% of H's). ", "in_order": [{"state": "the surface before the step", "is": "a minimum", "bonded_neighbours_Å": {"As4": "Al7 2.41, Al8 2.41, Al16 2.46", "Al8": "As5 2.41, As20 2.41, As4 2.41"}, "bader_charges_e": {"As4": -1.83, "Al8": 1.88}, "gap_eV": {"r²SCAN+rVV10": 1.85, "HSE06-D3(BJ)": 2.2}, "band_edges_from_the_vacuum_eV": {"r²SCAN+rVV10": {"highest_filled": -5.82, "lowest_empty": -3.97}, "HSE06-D3(BJ)": {"highest_filled": -6.0, "lowest_empty": -3.81}}, "dipole_e_Å": 0.06}, {"state": "the arriving gas", "is": "a molecule of AsC₃H₉", "lengths_Å": {"As73–C74": 1.97}, "bonded_neighbours_Å": {"As73": "C82 1.97, C78 1.97, C74 1.97", "C74": "H75 1.09, H77 1.09, H76 1.09, As73 1.97"}, "bader_charges_e": {"As73": 0.86, "C74": -0.27}, "homo_lumo_gap_eV": {"r²SCAN+rVV10": 5.53, "HSE06-D3(BJ)": 5.68}}, {"state": "the path's start", "is": "a minimum", "energy_eV": -1.38, "lengths_Å": {"As73–As4": 3.54, "C74–Al8": 3.95, "As73–C74": 1.94}, "bonded_neighbours_Å": {"As4": "Al8 2.39, Al16 2.42, Al7 2.46", "Al8": "As4 2.39, As5 2.41, As20 2.42", "As73": "C82 1.94, C74 1.94, C78 1.95, Al7 2.56", "C74": "H77 1.09, H75 1.09, H76 1.09, As73 1.94"}, "bader_charges_e": {"As4": -1.85, "Al8": 1.87, "As73": 0.66, "C74": -0.33, "sum over the atoms from the gas": 0.01}, "gap_eV": {"r²SCAN+rVV10": 1.89, "HSE06-D3(BJ)": 2.25}, "dipole_e_Å": 0.77, "other_bonds_since_the_reactants": "Al7–As73 formed"}, {"state": "the saddle", "is": "a saddle", "energy_eV": 0.64, "lengths_Å": {"As73–As4": 3.27, "C74–Al8": 2.05, "As73–C74": 2.84}, "angles_deg": {"C74–As73–As4": 63, "As73–C74–Al8": 110}, "bonded_neighbours_Å": {"As4": "Al16 2.41, Al7 2.45, Al8 2.47", "Al8": "C74 2.05, As20 2.47, As4 2.47, As5 2.48", "As73": "C78 1.94, C82 1.95, Al7 2.56", "C74": "H76 1.09, H77 1.09, H75 1.11, Al8 2.05"}, "bader_charges_e": {"As4": -1.73, "Al8": 2.04, "As73": 0.57, "C74": -0.65, "sum over the atoms from the gas": -0.34}, "gap_eV": {"r²SCAN+rVV10": 0.67, "HSE06-D3(BJ)": 1.03}, "dipole_e_Å": 0.88, "other_bonds_since_the_reactants": "Al7–As73 formed"}, {"state": "the path's end", "is": "a minimum", "energy_eV": -1.17, "lengths_Å": {"As73–As4": 2.46, "C74–Al8": 1.96, "As73–C74": 4.03}, "bonded_neighbours_Å": {"As4": "Al7 2.43, Al16 2.48, Al8 2.55, As73 2.46", "Al8": "C74 1.96, As5 2.46, As20 2.48, As4 2.55", "As73": "C82 1.97, C78 1.97, As4 2.46", "C74": "H75 1.09, H76 1.10, H77 1.10, Al8 1.96"}, "bader_charges_e": {"As4": -1.47, "Al8": 2.09, "As73": 0.66, "C74": -0.59, "sum over the atoms from the gas": -0.62}, "gap_eV": {"r²SCAN+rVV10": 1.87, "HSE06-D3(BJ)": 2.23}, "dipole_e_Å": 0.29}]}, "structures": {"about": "Positions in Å of the reacting groups and the atoms that hold them, with the vacuum along +z. The slab is periodic in its plane, so two bonded atoms may be printed a cell apart. The minima and saddles are r²SCAN+rVV10's.", "the path's start": "As4 2.03 3.95 15.45; As5 6.02 4.00 15.49; Al7 0.04 5.35 15.14; Al8 4.01 5.14 14.82; Al16 2.01 2.77 13.33; As20 4.00 7.02 13.30; As73 0.38 6.33 17.48; C74 2.22 6.67 17.99; H75 2.65 7.43 17.33; H76 2.24 7.02 19.03; H77 2.78 5.73 17.91; C78 -0.07 4.87 18.70; H79 -1.14 4.68 18.66; H80 0.47 3.98 18.37; H81 0.24 5.14 19.71; C82 -0.55 7.81 18.32; H83 -0.34 7.79 19.39; H84 -0.19 8.74 17.88; H85 -1.62 7.73 18.14", "the saddle": "As4 2.03 3.89 15.40; As5 6.00 4.02 15.55; Al7 0.03 5.21 14.90; Al8 3.97 5.41 15.25; Al16 1.99 2.76 13.27; As20 4.01 6.97 13.33; As73 0.53 6.14 17.23; C74 3.34 6.44 16.90; H75 2.48 6.83 16.33; H76 3.83 7.26 17.42; H77 3.11 5.60 17.58; C78 0.42 4.76 18.59; H79 -0.44 4.99 19.22; H80 0.30 3.79 18.10; H81 1.33 4.77 19.20; C82 0.58 7.72 18.37; H83 1.22 7.53 19.23; H84 0.94 8.57 17.79; H85 -0.45 7.90 18.70", "the path's end": "As4 2.02 4.24 15.23; As5 6.01 4.00 15.50; Al7 -0.14 5.27 14.80; Al8 4.16 5.62 15.40; Al16 2.01 2.70 13.29; As20 4.02 6.97 13.33; As73 1.65 3.31 17.48; C74 3.98 6.58 17.10; H75 3.08 7.20 17.13; H76 4.84 7.24 17.27; H77 3.93 5.87 17.93; C78 0.65 1.66 17.08; H79 0.52 1.12 18.02; H80 -0.33 1.91 16.66; H81 1.24 1.04 16.39; C82 3.39 2.42 17.71; H83 3.66 1.84 16.83; H84 4.17 3.16 17.91; H85 3.30 1.75 18.58"}, "run_times": ["relaxations with the learned potential PET-MAD and D3(BJ) (72 atoms): 24 s on 8 vCPUs (AMD EPYC).", "search for the step's paths with the learned potential PET-MAD and D3(BJ) (85 atoms): 1,676 s on 16 vCPUs (AMD EPYC).", "r²SCAN+rVV10 relaxation in VASP, with the learned potential PET-MAD choosing the steps, 6 runs (72 to 85 atoms): 547 to 2,373 s each on 32 vCPUs (AMD EPYC, Intel Xeon).", "r²SCAN+rVV10 single point in VASP, after a rough start in RPBE, 9 runs (72 to 85 atoms): 481 to 2,820 s each on 32 vCPUs (AMD EPYC, Intel Xeon).", "r²SCAN+rVV10 relaxation of a molecule in VASP, with the learned potential PET-MAD choosing the steps (13 atoms): 165 s on 8 vCPUs (AMD EPYC).", "r²SCAN+rVV10 single point of a molecule in VASP, after a rough start in RPBE (13 atoms): 160 s on 8 vCPUs (AMD EPYC).", "r²SCAN+rVV10 search for saddles and their ends in VASP, with the learned potential PET-MAD choosing the steps (85 atoms): 17,767 s on 32 vCPUs (AMD EPYC).", "rev-vdW-DF2 single point of a molecule in VASP, after a rough start in RPBE (13 atoms): 93 s on 8 vCPUs (Intel Xeon).", "RPBE single point of a molecule in VASP, after a rough start in RPBE (13 atoms): 38 s on 8 vCPUs (Intel Xeon).", "HSE06-D3(BJ) single point of a molecule in VASP, after a rough start in RPBE (13 atoms): 49 s on 8 vCPUs (Intel Xeon).", "rev-vdW-DF2 single point in VASP, after a rough start in RPBE, 5 runs (72 to 85 atoms): 490 to 935 s each on 32 vCPUs (AMD EPYC, Intel Xeon).", "RPBE single point in VASP, after a rough start in RPBE, 5 runs (72 to 85 atoms): 445 to 624 s each on 32 vCPUs (AMD EPYC, Intel Xeon).", "HSE06-D3(BJ) single point in VASP, after a rough start in RPBE, 5 runs (72 to 85 atoms): 2,669 to 12,588 s each on 32 vCPUs (AMD EPYC, Intel Xeon).", "r²SCAN+rVV10 force constants by finite differences in VASP, 4 runs (72 to 85 atoms): 4,753 to 29,878 s each on 32 vCPUs (AMD EPYC, Intel Xeon).", "r²SCAN+rVV10 force constants by finite differences in VASP (13 atoms): 3,228 s on 8 vCPUs (Intel Xeon).", "search for the lowest product with the learned potential PET-MAD and D3(BJ) (85 atoms): 211 s on 16 vCPUs (Intel Xeon)."]}